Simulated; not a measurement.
{"formula": "La5Y11O24", "space_group": "P1", "property": "refractive index and optical absorption", "method": {"name": "r²SCAN by independent particles, moved to HSE06's gap, without excitons, local fields, phonons or spin–orbit coupling", "program": "dft", "known_error": "In our tests on 54 crystals with direct gaps over 1.2 eV, it missed the refractive index measured below the gap by 3% on average, while Abbe numbers were about a quarter too high, and absorption near the edge was often only half the measured."}, "notes": ["r²SCAN misplaces the f levels of La, so the transitions from or to them are unreliable.", "The remaining notes are on the crystal's structure and ground state.", "The gap in r²SCAN is typically 20 to 30% too narrow, by our tests."], "structure": {"cell": {"a": 9.34, "b": 9.418, "c": 9.416, "alpha": 109.76, "beta": 109.26, "gamma": 109.17}, "sites": [["La", "1a", 0, 0, 0], ["La", "1a", 0.0267, 0.2216, 0.7461], ["La", "1a", 0.2238, 0.6963, 0.9716], ["La", "1a", 0.2813, 0.2559, 0.4734], ["La", "1a", 0.7163, 0.193, 0.9737], ["Y", "1a", 0.2466, 0.9683, 0.7136], ["Y", "1a", 0.2578, 0.4791, 0.2258], ["Y", "1a", 0.4637, 0.7229, 0.6826], ["Y", "1a", 0.498, 0.9391, 0.438], ["Y", "1a", 0.5018, 0.4409, 0.9419], ["Y", "1a", 0.5405, 0.2291, 0.2623], ["Y", "1a", 0.7435, 0.9661, 0.2191], ["Y", "1a", 0.7478, 0.4769, 0.7197], ["Y", "1a", 0.7767, 0.7494, 0.4628], ["Y", "1a", 0.9619, 0.718, 0.1874], ["Y", "1a", 0.9979, 0.5101, 0.5001], ["O", "1a", 0.0044, 0.9486, 0.7365], ["O", "1a", 0.0089, 0.9915, 0.2624], ["O", "1a", 0.0153, 0.731, 0.445], ["O", "1a", 0.2076, 0.4737, 0.4468], ["O", "1a", 0.2206, 0.716, 0.24], ["O", "1a", 0.2526, 0.2018, 0.6923], ["O", "1a", 0.2576, 0.7458, 0.7498], ["O", "1a", 0.293, 0.244, 0.217], ["O", "1a", 0.3012, 0.4862, 0.0012], ["O", "1a", 0.4726, 0.2109, 0.9951], ["O", "1a", 0.4789, 0.9753, 0.6788], ["O", "1a", 0.4868, 0.954, 0.1903], ["O", "1a", 0.5214, 0.7032, 0.4614], ["O", "1a", 0.5223, 0.5224, 0.7377], ["O", "1a", 0.5262, 0.2072, 0.4994], ["O", "1a", 0.7048, 0.6982, 0.1875], ["O", "1a", 0.7056, 0.9229, 0.9499], ["O", "1a", 0.7379, 0.5071, 0.4815], ["O", "1a", 0.7554, 0.4473, 0.956], ["O", "1a", 0.7687, 0.9986, 0.479], ["O", "1a", 0.7958, 0.242, 0.266], ["O", "1a", 0.9727, 0.4365, 0.6996], ["O", "1a", 0.9785, 0.7316, 0.9509], ["O", "1a", 0.9931, 0.2555, 0.9932]], "relaxed_in": "r²SCAN", "starting_structure": "a guess, made by putting other elements into another crystal's structure, and relaxing or resizing it with learned potentials"}, "values": {"refractive_index_at_long_wavelengths": 1.91, "electronic_permittivity": 3.65, "refractive_index_at_589_nm": 1.94, "birefringence_at_long_wavelengths": 0.005, "birefringence_at_589_nm": 0.006, "abbe_number": 41, "onset_of_direct_absorption_at_1_per_μm_eV": 5.31, "onset_above_band_gap_eV": 0.22, "onset_of_direct_absorption_at_10_per_μm_eV": 6.08, "direct_absorption_at_589_nm_per_μm": 0, "efficiency_of_an_ideal_solar_cell_0.5_μm_thick_by_direct_absorption_percent": 0.0}, "ground_state": {"method": "r²SCAN", "program": "dft", "energy_above_hull_meV_per_atom": 24, "magnetic_order": "none"}, "notes_on_the_results": {"notes": ["Every transition is moved up by 1.03 eV, which makes the least direct gap 5.23 eV, as in HSE06. The band gap in HSE06 is 5.09 eV, and without phonons nothing is absorbed between the two.", "The transition across r²SCAN's least direct gap, at Γ, is weak: its Kane energy 2|p|²/m is 0.53 eV, as a mean over polarisations. The first transition at that point whose mean Kane energy is 1 eV or more lies 1.25 eV higher.", "Some polarisation reaches 1 per μm at 5.24 eV, and at 5.36 eV all of them do, a spread of 0.12 eV. The first polarisation lies at 46° from a and the last at 34° from b, 89° apart.", "Up to 12 eV, the mean ε₂, smoothed, has peaks of 4.7 at 7.9 eV and 5.8 at 10.8 eV.", "The onsets share the error of HSE06's gap. In our tests on crystals other than halides to which it gave 4 to 6 eV, HSE06 missed 14 measured band gaps by 0.4 eV on average, nearly always too narrow, and 28 edges of absorption by as much, either way."]}, "run_times": {"this_property": ["HSE06 single point with band energies (40 atoms, 8 k-points, bands at 4 k-points): 88 s on 16 vCPUs (AMD EPYC).", "r²SCAN single point with independent-particle optics, 2 runs (40 atoms, 3×3×3 k-mesh): 63 s (1 k-point for the optics, 188 empty bands) and 26 min (246 empty bands) on 16 vCPUs (AMD EPYC).", "Together these used 7.7 vCPU-hours."]}}